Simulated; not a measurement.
{"formula": "Co3Ni4Rh2", "space_group": "C2/m", "property": "relaxed structure and formation energy", "method": {"name": "r²SCAN", "program": "dft", "known_error": "On magnetic metals in our tests, it missed measured formation enthalpies by 0.08 eV per atom and volumes by 2% on average. Its competing phases and elements may have used any of our builds. Put on one zero, their energies agreed within 0.13 meV per atom in nine of ten, but about one magnetic run in fifty ended in another state."}, "notes": ["A learned potential took the relaxation's first steps, and DFT finished it. No distortion of lower symmetry was looked for, except any that an order of spins or orbitals brings, so the crystal may be unstable against one.", "The hull is built from a list of measured and predicted phases of these elements, in the same method. Most of those were relaxed by a learned potential and then loosely by DFT, which in a few left the potential's cell as it was.", "In our tests the cohesive energies of 22 transition metals missed by 0.4 eV per atom on average, and a compound carries its elements' errors in proportion.", "The states at the Fermi level are averaged over about 0.1 eV.", "A label such as Co1 counts that element's sites, in the structure's order.", "The formation energy is relative to ferromagnetic fcc Co (lower in r²SCAN than its usual form), ferromagnetic fcc Ni and fcc Rh.", "Our list of phases has no other structure of this formula, so none was compared.", "r²SCAN puts the magnetic metals Cr, Fe and Co too low in energy beside many of their compounds, so one that has been made can seem unstable, most of all where that element is among its competing phases. In our tests, the formation energies of CoSb, Co₂P, Zr₂Co, HfCo₂, FeGe, FeSi and Cr₃Si lay about 0.1 to 0.2 eV per atom above measured ones, but those of Pt's alloys with Cr or Fe (CrPt₃, FePt, FePt₃ and Fe₃Pt) lay about as far below.", "The calculation leaves out spin–orbit coupling, which is strong on Rh, and can change or remove the moments, and with them the order and any gap.", "r²SCAN can give a metal moments that are too large, or that the real one lacks, and can choose the wrong order."], "values": {"formation_energy_eV_per_atom": 0.002, "energy_above_hull_meV_per_atom": 20, "cohesive_energy_eV_per_atom": 4.85, "band_gap_eV": 0.0, "states_at_fermi_level_per_eV_per_atom": 0.83, "unenhanced_sommerfeld_coefficient_mJ_per_K2_per_mol_of_atoms": 1.95, "density_g_per_cm3": 9.9, "volume_Å3_per_atom": 11.51, "magnetic_order": "ferromagnetic", "kind_of_order_is_decided_in_this_method": true, "net_moment_μB_per_formula_unit": 10.89, "dimensions_of_bonding": 3, "is_polar": false, "nearest_neighbours_Å": {"Co–Co": 2.44, "Co–Ni": 2.48, "Ni–Ni": 2.5, "Co–Rh": 2.51}, "neighbours": {"Co1": "8 Ni (2 at 2.52, 2 at 2.55 and 4 at 2.56 Å) and 4 Rh at 2.54 Å [cuboctahedron]", "Co2": "3 Co (1 at 2.44 and 2 at 2.59 Å), 6 Ni at 2.48 to 2.57 Å and 3 Rh (1 at 2.51 and 2 at 2.53 Å) [cuboctahedron]", "Ni1": "6 Co at 2.48 to 2.57 Å, 3 Ni (1 at 2.50 and 2 at 2.53 Å) and 3 Rh (1 at 2.52 and 2 at 2.55 Å) [cuboctahedron]", "Ni2": "4 Ni (2 at 2.52 and 2 at 2.53 Å), 4 Co (1 at 2.52, 1 at 2.54 and 2 at 2.56 Å) and 4 Rh (3 at 2.55 and 1 at 2.56 Å) [cuboctahedron]", "Rh": "5 Co (1 at 2.51, 2 at 2.53 and 2 at 2.54 Å) and 7 Ni (1 at 2.52, 5 at 2.55 and 1 at 2.56 Å) [cuboctahedron]"}, "shortest_distances_of_other_pairs_Å": {"Rh–Rh": 3.58}, "lowest_mixture_of_other_formulas": [{"formula": "Co7Rh6", "space_group": "R-3m", "share_of_atoms": 0.481, "formation_energy_eV_per_atom": -0.029, "structure_is_from": "our own calculations"}, {"formula": "CoNi8", "space_group": "I4/mmm", "share_of_atoms": 0.476, "formation_energy_eV_per_atom": -0.007, "structure_is_from": "Alexandria"}, {"formula": "CoNi", "space_group": "Pmma", "share_of_atoms": 0.042, "formation_energy_eV_per_atom": -0.024, "structure_is_from": "our own calculations"}], "energy_above_that_mixture_meV_per_atom": 20}, "structure": {"cell": {"a": 8.07, "b": 3.59, "c": 7.606, "beta": 109.92}, "sites": [["Co", "2a", 0, 0, 0], ["Co", "4i", 0.3393, 0, 0.4473], ["Ni", "4i", 0.0004, 0, 0.3357], ["Ni", "4i", 0.3324, 0, 0.1115], ["Rh", "4i", 0.3318, 0, 0.7741]], "relaxed_in": "r²SCAN", "before_relaxation": {"source": "a calculated one from the Alexandria database", "space_group": "C2/m", "cell": {"a": 8.103, "b": 3.617, "c": 7.686, "beta": 108.86}, "sites": [["Co", "2a", 0, 0, 0], ["Co", "4i", 0.3385, 0, 0.4491], ["Ni", "4i", 0.0001, 0, 0.3355], ["Ni", "4i", 0.3326, 0, 0.1107], ["Rh", "4i", 0.3326, 0, 0.7751]]}}, "run_times": {"relaxation_and_ground_state": ["The learned potential PET-OMat, first guess at the structure, which DFT may not use (9 atoms): 11 s on 4 vCPUs (AMD EPYC).", "r²SCAN single point, 2 runs (9 atoms): 14 s (98 k-points, spin-polarised) and 19 s (480 k-points, light settings) on 4 vCPUs (AMD EPYC).", "r²SCAN single point, 45 runs (spin-polarised): from 7 s (9 atoms, 480 k-points, light settings) to 58 s (18 atoms, 240 k-points, light settings) on 16 vCPUs (AMD EPYC), summing to 20 min.", "r²SCAN relaxation, 3 runs (spin-polarised, 6 steps): from 28 s (9 atoms, 384 k-points) to 34 s (18 atoms, 192 k-points) on 16 vCPUs (AMD EPYC), summing to 90 s.", "r²SCAN single point, 3 runs (9 atoms, 480 k-points, spin-polarised, light settings): 48 s to 4.4 min each on 16 vCPUs (AMD EPYC), summing to 8.1 min.", "r²SCAN single point with band energies, 2 runs (9 atoms, 864 k-points, bands at 258 k-points, spin-polarised): 35 to 36 s each on 16 vCPUs (AMD EPYC).", "Together these used 8.2 vCPU-hours."]}}